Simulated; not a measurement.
{"material": "amorphous SiO₂/largely crystalline HfO₂ with an oxide layer of 75% Mg and 25% Y", "family": "dipole layers between amorphous silica and largely crystalline hafnia", "design": {"dopant": "Mg", "codopant": "Y", "share": 25}, "added_cations_1e14_per_cm2": {"Mg": 5.44, "Y": 1.81}, "method": "Learned potentials made this structure. NEP89 quenched the two films, and PET-MAD relaxed them, and then, with every mass set to 25 u, melted the middle of the stack at 5000 K, held it at 3200 K for 4.5 ps, cooled it to 1400 K in 9 ps and then to 100 K, and relaxed it. r²SCAN at 500 eV (PAW, Γ point, dipole correction) then relaxed it for up to 12 steps, towards 0.12 eV/Å. Atoms tagged 0 stayed where the potentials put them, and those tagged 2 moved as one body. The undoped stacks' and crystalline oxides' values were calculated beforehand in the DFT code, with the same PAW files. A threshold shift is the vacuum step of a blank, which is the same stack with a layer of HfO₂, less this stack's.", "check_against_measurements": "This method missed its check: for six elements, differences between mean shifts were 0.32 V off, where 0.25 was allowed and predicting no change gives 0.44. That supports a large change's direction, and not its size. The other quantities are unchecked. Measured with Y alone, in other stacks: −0.14 V for 0.1 nm of its oxide, and −0.22 V for 0.7 nm (Zheng et al., IEEE Transactions on Electron Devices, 2022).", "limits": "There is no silicon channel, gate metal or fixed charge, and the layer was put at the interface by hand. The potentials have no explicit long-range electrostatics. PET-MAD's energies favour large dipoles more than r²SCAN's do, so it probably exaggerates differences between layers. The slab's free faces can set its gap. The melt's height is fixed by an assumed volume for each oxide, which the added thickness mostly repeats.", "note": "This is one small glass. Its step scatters from glass to glass by 0.6 to 1.2 V, depending on the layer, so only the mean of many is a prediction. A state's shares are as the DFT code divides it among the atoms, and another division would give other shares.", "zero_of_the_shifts": "The blank only adds HfO₂ to HfO₂, which should shift nothing, yet its vacuum step lies 0.26 ± 0.05 V from that of the stack with no layer, for an unknown cause. So the zero of these shifts is unsure by about that much, and those from the blank were mostly more negative than the measured ones.", "threshold_shift_of_all_cells_V": {"mean": -0.3, "standard_error": 0.068, "cells": 128, "mean_from_the_stack_with_no_layer": -0.035}, "r2SCAN": {"vacuum_step_hafnia_less_silica_eV": -1.772, "slab_gap_eV": 3.769, "highest_filled_state_shares": {"O": 0.94, "Si": 0.04, "Hf": 0.0, "Mg": 0.02, "Y": 0.0}, "lowest_empty_state_shares": {"O": 0.4, "Si": 0.0, "Hf": 0.59, "Mg": 0.0, "Y": 0.0}, "threshold_shift_V": 0.482, "largest_force_left_eV_per_angstrom": 0.106, "dopants": {"Mg": {"effective_coordination_number": 3.71, "oxygen_bond_angstrom": 1.98, "share_of_its_oxygens_on_Si": 0.76, "share_of_its_oxygens_on_Hf": 0.29}, "Y": {"effective_coordination_number": 5.56, "oxygen_bond_angstrom": 2.258, "share_of_its_oxygens_on_Si": 0.17, "share_of_its_oxygens_on_Hf": 0.83}}, "Si_O_Si_bridges": 40, "oxygens_on_one_Si": 16, "O_O_bonds": 0}, "structure_from_the_learned_potentials": {"cell_angstrom": [10.5, 10.5, 29.0], "elements": "O Si O Si O O O Si Si Si Si O O O O O O O Si O O O O O O O O Si Si O O O Si Si Si Si O O O O O Si O Si Si O O Si O O O Si Si Si O O Si O O O O O O O O O O Si Si O O Si O O O Hf Hf O O O O Hf Hf O O Hf O O O Hf Hf O Hf O O O O O O Hf Hf Hf O Hf Hf O O O O O O O O O Hf Hf Hf O O O O Hf Hf O O O Hf O O Hf O Hf Hf O Hf O O O O Hf O O O O Mg O Y O O O Mg Y Mg Mg O Mg O Mg O O O", "tags": "00011100100010000111001100100010110000110000111000011111110011111011111012211122112222122111112111222211121111111112222122222211112121212212222211111111111111111", "positions_angstrom": [[5.39, 8.342, 6.129], [2.246, 3.444, 6.212], [2.34, 6.485, 8.197], [1.823, 8.489, 11.992], [9.141, 5.232, 11.011], [4.256, 7.64, 15.323], [1.194, 2.421, 5.495], [0.856, 8.887, 6.711], [7.81, 4.538, 10.399], [4.861, 2.137, 6.827], [2.404, 6.354, 6.568], [0.125, 1.775, 7.82], [7.25, 0.35, 10.577], [1.341, 10.381, 6.274], [5.27, 7.155, 8.444], [6.27, 3.005, 6.839], [5.158, 4.375, 8.687], [3.133, 3.344, 10.491], [0.718, 0.699, 11.024], [5.28, 6.556, 13.203], [3.773, 2.955, 5.92], [7.704, 4.504, 8.723], [8.437, 2.407, 17.352], [2.871, 3.106, 13.22], [3.962, 6.274, 6.199], [1.108, 8.76, 8.308], [2.316, 8.084, 10.487], [6.443, 4.4, 7.692], [5.823, 9.786, 6.742], [7.312, 9.922, 6.153], [5.39, 9.238, 13.746], [1.628, 7.661, 5.972], [6.799, 6.376, 12.526], [6.889, 1.804, 11.323], [0.986, 2.712, 8.8], [5.941, 8.342, 9.3], [6.418, 5.698, 6.7], [5.719, 9.681, 8.371], [1.593, 10.167, 11.945], [0.459, 7.867, 12.461], [4.353, 1.982, 8.378], [0.433, 1.247, 6.316], [5.031, 0.62, 6.269], [8.786, 10.09, 6.706], [8.572, 8.502, 15.793], [5.299, 8.51, 10.732], [3.047, 8.148, 12.987], [1.553, 7.498, 9.21], [9.752, 8.802, 6.443], [9.444, 0.815, 5.854], [1.853, 4.984, 5.877], [2.128, 3.297, 11.849], [0.16, 5.131, 10.512], [4.457, 7.921, 13.718], [9.794, 10.418, 10.671], [0.843, 2.029, 12.076], [9.712, 2.62, 16.296], [5.493, 2.388, 10.698], [0.121, 3.906, 9.447], [8.699, 10.322, 8.322], [7.653, 8.487, 9.645], [6.662, 5.421, 11.176], [7.724, 5.594, 13.633], [0.388, 6.543, 9.787], [1.431, 1.465, 9.791], [2.088, 3.343, 7.811], [2.144, 1.029, 15.414], [8.393, 9.951, 9.82], [4.51, 3.075, 9.588], [7.924, 2.986, 10.915], [6.918, 1.285, 12.835], [5.295, 6.881, 6.842], [6.697, 0.379, 15.991], [7.718, 0.573, 23.501], [7.39, 9.323, 21.688], [4.576, 5.895, 19.477], [7.065, 0.661, 17.916], [0.68, 0.634, 19.753], [10.159, 0.578, 23.45], [4.862, 9.33, 21.491], [3.351, 9.124, 17.698], [2.199, 4.211, 17.888], [1.028, 4.073, 21.976], [2.467, 4.072, 23.503], [4.909, 7.578, 23.45], [8.864, 5.823, 23.076], [0.753, 3.986, 19.734], [7.718, 4.073, 23.505], [2.141, 2.323, 21.689], [7.123, 4.101, 18.115], [7.238, 7.554, 18.21], [5.895, 5.926, 17.928], [8.373, 5.536, 15.484], [5.989, 0.562, 19.783], [2.468, 0.572, 23.502], [6.735, 4.495, 16.075], [8.673, 9.477, 14.518], [8.729, 0.552, 19.154], [7.39, 2.325, 21.689], [3.613, 5.823, 23.078], [3.614, 9.322, 23.076], [6.278, 4.075, 21.978], [3.337, 6.034, 17.757], [9.907, 5.773, 19.32], [9.94, 9.353, 19.294], [2.14, 9.323, 21.688], [6.032, 9.271, 17.903], [3.435, 7.612, 19.771], [8.769, 7.61, 19.52], [3.462, 4.176, 19.514], [5.94, 2.38, 17.97], [8.45, 5.827, 17.704], [5.996, 4.174, 19.836], [3.118, 2.386, 17.851], [4.472, 2.282, 19.395], [1.027, 0.573, 21.977], [8.864, 2.324, 23.078], [10.159, 4.079, 23.447], [10.113, 2.33, 21.492], [8.653, 9.067, 17.346], [7.719, 7.573, 23.502], [1.028, 7.574, 21.974], [8.864, 9.323, 23.077], [2.468, 7.572, 23.501], [10.112, 9.332, 21.491], [10.112, 5.832, 21.491], [4.574, 9.364, 19.384], [0.744, 9.161, 17.814], [9.691, 1.565, 15.072], [2.054, 7.616, 18.264], [2.14, 5.822, 21.688], [9.944, 2.303, 19.36], [6.278, 7.573, 21.977], [3.471, 0.526, 19.508], [6.277, 0.573, 21.976], [6.012, 7.572, 19.864], [7.391, 5.822, 21.69], [10.159, 7.578, 23.447], [8.723, 3.995, 19.438], [3.613, 2.322, 23.078], [4.863, 2.329, 21.494], [4.908, 4.077, 23.449], [4.909, 0.575, 23.449], [4.862, 5.832, 21.493], [7.846, 0.778, 14.476], [0.435, 2.504, 17.442], [4.736, 5.638, 15.952], [1.234, 4.658, 11.642], [7.126, 7.642, 15.989], [9.523, 7.26, 15.3], [3.146, 2.607, 15.031], [2.083, 0.482, 17.567], [5.616, 9.192, 15.782], [9.291, 7.922, 13.269], [0.812, 5.87, 17.888], [6.355, 9.421, 12.054], [3.096, 4.233, 16.018], [0.874, 1.162, 13.996], [7.542, 7.808, 12.388], [9.708, 4.11, 15.695], [0.752, 7.573, 19.86]]}, "structure_after_r2SCAN": {"cell_angstrom": [10.5, 10.5, 29.0], "elements": "O Si O Si O O O Si Si Si Si O O O O O O O Si O O O O O O O O Si Si O O O Si Si Si Si O O O O O Si O Si Si O O Si O O O Si Si Si O O Si O O O O O O O O O O Si Si O O Si O O O Hf Hf O O O O Hf Hf O O Hf O O O Hf Hf O Hf O O O O O O Hf Hf Hf O Hf Hf O O O O O O O O O Hf Hf Hf O O O O Hf Hf O O O Hf O O Hf O Hf Hf O Hf O O O O Hf O O O O Mg O Y O O O Mg Y Mg Mg O Mg O Mg O O O", "tags": "00011100100010000111001100100010110000110000111000011111110011111011111012211122112222122111112111222211121111111112222122222211112121212212222211111111111111111", "positions_angstrom": [[5.39, 8.342, 6.129], [2.246, 3.444, 6.212], [2.34, 6.485, 8.197], [1.758, 8.521, 11.934], [9.123, 5.272, 10.977], [4.227, 7.764, 15.214], [1.194, 2.421, 5.495], [0.856, 8.887, 6.711], [7.779, 4.605, 10.382], [4.861, 2.137, 6.827], [2.404, 6.354, 6.568], [0.125, 1.775, 7.82], [7.203, 0.437, 10.468], [1.341, 10.381, 6.274], [5.27, 7.155, 8.444], [6.27, 3.005, 6.839], [5.158, 4.375, 8.687], [3.059, 3.381, 10.408], [0.675, 0.728, 10.976], [5.242, 6.664, 13.13], [3.773, 2.955, 5.92], [7.704, 4.504, 8.723], [8.403, 2.553, 17.091], [2.876, 3.058, 13.11], [3.962, 6.274, 6.199], [1.108, 8.76, 8.308], [2.325, 8.12, 10.462], [6.443, 4.4, 7.692], [5.823, 9.786, 6.742], [7.312, 9.922, 6.153], [5.259, 9.381, 13.601], [1.628, 7.661, 5.972], [6.748, 6.529, 12.4], [6.826, 1.864, 11.252], [0.986, 2.712, 8.8], [5.941, 8.342, 9.3], [6.418, 5.698, 6.7], [5.719, 9.681, 8.371], [1.519, 10.2, 11.934], [0.39, 7.87, 12.321], [4.353, 1.982, 8.378], [0.433, 1.247, 6.316], [5.031, 0.62, 6.269], [8.786, 10.09, 6.706], [8.531, 8.656, 15.579], [5.274, 8.526, 10.719], [2.94, 8.172, 12.962], [1.553, 7.498, 9.21], [9.752, 8.802, 6.443], [9.444, 0.815, 5.854], [1.853, 4.984, 5.877], [2.09, 3.318, 11.784], [0.144, 5.145, 10.499], [4.391, 8.033, 13.61], [9.736, 10.459, 10.679], [0.781, 2.078, 11.985], [9.687, 2.752, 16.053], [5.419, 2.445, 10.692], [0.121, 3.906, 9.447], [8.699, 10.322, 8.322], [7.636, 8.508, 9.647], [6.627, 5.554, 11.068], [7.72, 5.744, 13.453], [0.384, 6.549, 9.77], [1.447, 1.43, 9.75], [2.088, 3.343, 7.811], [2.117, 1.066, 15.257], [8.356, 9.98, 9.806], [4.462, 3.104, 9.554], [7.856, 3.069, 10.94], [6.821, 1.274, 12.732], [5.295, 6.881, 6.842], [6.648, 0.515, 15.769], [7.612, 0.727, 23.215], [7.284, 9.477, 21.401], [4.49, 6.042, 19.186], [7.006, 0.809, 17.678], [0.604, 0.783, 19.475], [10.053, 0.732, 23.164], [4.756, 9.484, 21.205], [3.282, 9.277, 17.442], [2.149, 4.366, 17.595], [0.922, 4.227, 21.69], [2.361, 4.226, 23.217], [4.803, 7.732, 23.163], [8.758, 5.977, 22.79], [0.667, 4.144, 19.465], [7.612, 4.227, 23.219], [2.035, 2.477, 21.402], [7.06, 4.239, 17.858], [7.158, 7.695, 17.953], [5.841, 6.057, 17.651], [8.391, 5.661, 15.284], [5.904, 0.721, 19.509], [2.362, 0.726, 23.216], [6.734, 4.626, 15.819], [8.68, 9.625, 14.308], [8.655, 0.709, 18.911], [7.284, 2.478, 21.403], [3.507, 5.976, 22.791], [3.508, 9.476, 22.79], [6.172, 4.229, 21.691], [3.274, 6.179, 17.471], [9.848, 5.922, 19.043], [9.858, 9.494, 19.016], [2.034, 9.477, 21.402], [5.968, 9.42, 17.665], [3.336, 7.755, 19.496], [8.678, 7.759, 19.26], [3.375, 4.321, 19.23], [5.887, 2.533, 17.692], [8.4, 5.971, 17.454], [5.901, 4.323, 19.557], [3.089, 2.534, 17.536], [4.4, 2.44, 19.106], [0.921, 0.727, 21.691], [8.758, 2.478, 22.792], [10.053, 4.232, 23.16], [10.007, 2.484, 21.206], [8.586, 9.24, 17.123], [7.613, 7.727, 23.216], [0.922, 7.727, 21.688], [8.758, 9.477, 22.791], [2.362, 7.726, 23.214], [10.006, 9.486, 21.204], [10.006, 5.986, 21.205], [4.481, 9.51, 19.114], [0.663, 9.296, 17.543], [9.682, 1.666, 14.866], [1.987, 7.756, 17.973], [2.034, 5.976, 21.402], [9.869, 2.457, 19.092], [6.172, 7.727, 21.69], [3.397, 0.688, 19.252], [6.171, 0.727, 21.69], [5.912, 7.713, 19.582], [7.285, 5.976, 21.404], [10.053, 7.732, 23.161], [8.641, 4.138, 19.177], [3.507, 2.476, 22.792], [4.757, 2.483, 21.208], [4.802, 4.231, 23.163], [4.803, 0.729, 23.162], [4.756, 5.986, 21.206], [7.847, 0.91, 14.318], [0.398, 2.646, 17.198], [4.719, 5.732, 15.657], [1.207, 4.694, 11.647], [7.083, 7.82, 15.757], [9.489, 7.407, 15.124], [3.135, 2.638, 14.94], [2.0, 0.62, 17.388], [5.534, 9.352, 15.606], [9.23, 8.028, 13.106], [0.743, 6.004, 17.605], [6.277, 9.594, 11.977], [3.057, 4.372, 15.748], [0.868, 1.17, 13.85], [7.459, 7.975, 12.303], [9.718, 4.23, 15.43], [0.666, 7.711, 19.568]]}, "run_times": ["melt and quench of 2 cells with the learned potential PET-MAD, 64 runs (161 atoms): 2,203 to 5,291 s each on 4 vCPUs (AMD EPYC, Intel Xeon).", "r²SCAN relaxation, 128 runs (161 atoms): 107 to 1,640 s each on 16 vCPUs (AMD EPYC, Intel Xeon).", "HSE06 single point, 4 runs (161 atoms): 355 to 599 s each on 16 vCPUs (AMD EPYC)."]}